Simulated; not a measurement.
{"formula": "ScTa2C3", "space_group": "Immm", "property": "electric field gradients and quadrupole couplings", "method": {"name": "r²SCAN", "program": "dft", "known_error": "In our tests on 74 crystals, 83 quadrupole couplings of various elements lay typically 10% from the measured ones, and within 25% four times in five, though small ones can be far off."}, "notes": ["The gradients are for atoms at rest. Vzz is the tensor's principal value of largest size. A coupling is the size of eQVzz/h, for the isotope's tabulated quadrupole moment Q (Stone, IAEA, INDC(NDS)-0833, 2021). A site's number counts its element's sites in the structure's order.", "Spin–orbit coupling is left out, which can move the gradients at and beside Ta. In our tests it moved some heavy elements' by next to nothing, and Bi's in Bi₂Se₃ by over half."], "caution": "Some of these results are doubtful; see the notes after them.", "values": {"sites": {"Sc": {"Vzz_1e21_V_per_m2": -1.54, "asymmetry": 0.45, "Vzz_axis": "along b (towards a neighbouring C)", "isotope": "45Sc", "quadrupole_coupling_size_MHz": 8.19, "highest_NQR_line_MHz": 1.72}, "Ta": {"Vzz_1e21_V_per_m2": -3.36, "asymmetry": 0.23, "isotope": "181Ta", "quadrupole_coupling_size_MHz": 257, "highest_NQR_line_MHz": 54.9}, "C1": {"Vzz_1e21_V_per_m2": 0.31, "asymmetry": 0.15}, "C2": {"Vzz_1e21_V_per_m2": 0.07, "asymmetry": 0.07}}}, "structure": {"cell": {"a": 3.18, "b": 4.484, "c": 9.579}, "sites": [["Sc", "2a", 0, 0, 0], ["Ta", "4i", 0, 0, 0.335], ["C", "2d", 0.5, 0, 0.5], ["C", "4j", 0.5, 0, 0.1725]], "relaxed_in": "r²SCAN", "starting_structure": "a calculated one from the Alexandria database"}, "ground_state": {"method": "r²SCAN", "program": "dft", "energy_above_hull_meV_per_atom": 0, "magnetic_order": "none"}, "notes_on_the_results": {"notes": ["At Ta, C1 and C2, a coarser mesh of k-points may change the gradient by up to a quarter, or by 0.04 × 10²¹ V/m² where it is small."]}, "run_times": {"this_property": ["r²SCAN single point with electric field gradients (6 atoms, 6,000 k-points): 11 s on 16 vCPUs (AMD EPYC).", "r²SCAN single point with electric field gradients (6 atoms, 2,880 k-points): 16 s on 4 vCPUs (AMD EPYC).", "Together these used 4.0 vCPU-minutes."]}}